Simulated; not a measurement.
{"formula": "Mn2Al3Si3O11(OH)3", "space_group": "P2_1/m", "property": "the elastic constants, and the bulk, shear and Young's moduli", "method": {"name": "small strains, starting from the crystal as relaxed in PBE", "program": "our DFT code", "run_in": "PBE", "as_run": ["Our DFT code strained the relaxed crystal, in PBE."], "in_general": "The cell is strained slightly along each independent direction, its atoms are relaxed, and the elastic constants are read from the stresses, in the ground state's own method and magnetic order. The moduli are Hill's means for a dense polycrystal at 0 K. They say how a perfect crystal gives at first, and nothing of when it yields or breaks. Our DFT code, VASP or ABINIT gives the forces and stresses, and our own scripts fit the constants to them. Outside our DFT code they also relax the atoms, and they correct VASP's stress for its cutoff.", "caveats": ["This is ideal sursassite. The mineral also holds some Ca, Mg and Fe."]}, "notes": ["Our DFT code strained the relaxed crystal, in PBE."], "values": {"bulk_modulus_in_GPa": 125, "shear_modulus_in_GPa": 71, "Young's_modulus_in_GPa": 180}, "structure": {"cell": {"a": 8.762, "b": 5.811, "c": 9.774, "beta": 109.48}, "sites": [["Mn", "2e", 0.2527, 0.25, 0.3274], ["Mn", "2e", 0.3323, 0.25, 0.6895], ["Al", "2a", 0, 0, 0], ["Al", "2b", 0.5, 0, 0], ["Al", "2c", 0, 0, 0.5], ["H", "2e", 0.0542, 0.25, 0.7323], ["H", "2e", 0.207, 0.25, 0.9694], ["H", "2e", 0.4498, 0.25, 0.1763], ["Si", "2e", 0.6579, 0.25, 0.4878], ["Si", "2e", 0.7062, 0.25, 0.8049], ["Si", "2e", 0.8074, 0.25, 0.1939], ["O", "2e", 0.0601, 0.25, 0.6314], ["O", "2e", 0.0873, 0.25, 0.924], ["O", "2e", 0.4132, 0.25, 0.0667], ["O", "2e", 0.4947, 0.25, 0.3496], ["O", "2e", 0.5699, 0.25, 0.8905], ["O", "2e", 0.5916, 0.25, 0.6306], ["O", "2e", 0.9126, 0.25, 0.0823], ["O", "2e", 0.9487, 0.25, 0.3607], ["O", "4f", 0.1861, 0.5158, 0.1687], ["O", "4f", 0.2279, 0.5126, 0.5001], ["O", "4f", 0.3081, 0.5221, 0.8329]], "relaxed_in": "PBE", "starting_structure": "a measured one from the Crystallography Open Database"}, "notes_on_the_results": {"notes": ["Elastic constants in GPa (atoms relaxed under strains of about 1%, x along a and y in the plane of a and b, averaged over magnetic domains): C₁₁ = 197, C₁₂ = 82.2, C₁₃ = 75.6, C₂₂ = 264, C₂₃ = 57.5, C₃₃ = 249, C₄₄ = 51.5, C₅₅ = 73.6, C₆₆ = 83.3, C₁₅ = 21.9, C₂₅ = 18.3, C₃₅ = −0.5, C₄₆ = 17.1.", "A polycrystal, by Hill's mean: bulk modulus 125 GPa, shear modulus 71.2 GPa, Young's modulus 180 GPa, Poisson's ratio 0.26."]}, "run_times": {"this_calculation": ["Our DFT code, PBE relaxation in a fixed cell for the elastic constants, 13 runs (100 atoms, 24 k-points, spin-polarised): from 79 s to 3.1 min (both of those: 6 steps) on 16 vCPUs, summing to 25 min."]}}